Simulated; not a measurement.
{"series": "Ions by the loss of F from SiF2(NH2)ₙ, in the gas", "what_changes": "the number of NH2 ligands, n", "about": "These values are gathered from the members' own records, and the series may have further members that aren't given here. A pair of members is compared in the methods that have both. The methods disagree on it if two put it in opposite orders, each by more than any stated margin, and it's otherwise too close to tell if one is within that margin. Signs are counted likewise. A percentage is null where the mean size is within the margin. Agreement between methods doesn't show that they're right.", "quantities": [{"quantity": "the threshold at 0 K of dissociative attachment, with the electron on what is lost, in eV", "methods_and_checks": ["A threshold is the least energy that an electron has to bring for the parts at rest, with no barrier or resonance calculated, and a negative one means that the step gives out energy. Single points in PySCF, in a triple-zeta basis with diffuse functions (quadruple zeta for CCSD(T)), on ωB97X-D3(BJ) structures, with a shared spin–orbit shift and, unless the value is vertical, zero-point energy. A member may never have been made. Each ion has the lowest form that any start reached. Other isomers weren't searched for, and may lie lower. Thresholds of attachment aren't checked against measurements."], "members": [{"member": "e⁻ + SiF2 → SiF + F⁻", "ωB97M-V": 3.33, "PBE0-D3(BJ)": 3.17, "r²SCAN-D4": 3.23, "B2GP-PLYP-D3(BJ)": 3.19, "CCSD(T)": 3.28}, {"member": "e⁻ + SiF2(NH2) → SiF(NH2) + F⁻", "ωB97M-V": 1.01, "PBE0-D3(BJ)": 1.32, "r²SCAN-D4": 1.5, "B2GP-PLYP-D3(BJ)": 1.19, "CCSD(T)": 1.18}, {"member": "e⁻ + SiF2(NH2)2 → SiF(NH2)2 + F⁻", "ωB97M-V": 3.77, "PBE0-D3(BJ)": 3.58, "r²SCAN-D4": 3.6, "B2GP-PLYP-D3(BJ)": 3.66, "CCSD(T)": 3.78}], "agreement": {"margin": 0.05, "all methods": {"on_each_member's_sign": {"agree": 3, "disagree": 0}, "on_each_pair's_order": {"agree": 3, "disagree": 0}}, "PBE0-D3(BJ) against ωB97M-V": {"on_each_member's_sign": {"agree": 3, "disagree": 0}, "on_each_pair's_order": {"agree": 3, "disagree": 0}, "mean_difference": -0.0133, "mean_absolute_difference_as_percent_of_the_mean_size": 8.1, "mean_absolute_difference_in_changes_between_members_as_percent_of_their_mean_size": 18.1}, "r²SCAN-D4 against ωB97M-V": {"on_each_member's_sign": {"agree": 3, "disagree": 0}, "on_each_pair's_order": {"agree": 3, "disagree": 0}, "mean_difference": 0.0733, "mean_absolute_difference_as_percent_of_the_mean_size": 9.4, "mean_absolute_difference_in_changes_between_members_as_percent_of_their_mean_size": 23.9}, "B2GP-PLYP-D3(BJ) against ωB97M-V": {"on_each_member's_sign": {"agree": 3, "disagree": 0}, "on_each_pair's_order": {"agree": 3, "disagree": 0}, "mean_difference": -0.0233, "mean_absolute_difference_as_percent_of_the_mean_size": 5.3, "mean_absolute_difference_in_changes_between_members_as_percent_of_their_mean_size": 11.6}, "CCSD(T) against ωB97M-V": {"on_each_member's_sign": {"agree": 3, "disagree": 0}, "on_each_pair's_order": {"agree": 3, "disagree": 0}, "mean_difference": 0.0433, "mean_absolute_difference_as_percent_of_the_mean_size": 2.8, "mean_absolute_difference_in_changes_between_members_as_percent_of_their_mean_size": 8.0}}}, {"quantity": "the threshold at 0 K of dissociative ionisation, in eV", "methods_and_checks": ["A threshold is the least energy that an electron has to bring for the parts at rest, with no barrier or resonance calculated, and a negative one means that the step gives out energy. Single points in PySCF, in a triple-zeta basis with diffuse functions (quadruple zeta for CCSD(T)), on ωB97X-D3(BJ) structures, with a shared spin–orbit shift and, unless the value is vertical, zero-point energy. A member may never have been made. Each ion has the lowest form that any start reached. Other isomers weren't searched for, and may lie lower. The check that follows covers only the members that are marked as within it. On 16 measured thresholds of dissociative ionisation (of halomethanes, three hydrides and three carbonyls), ωB97M-V is off by a mean of 0.25 eV (2.1%), which passes the limit of 3% that was set beforehand, as do its trends."], "members": [{"member": "e⁻ + SiF2 → SiF⁺ + F + 2 e⁻", "ωB97M-V": 13.83, "PBE0-D3(BJ)": 13.92, "r²SCAN-D4": 14.08, "B2GP-PLYP-D3(BJ)": 13.88, "CCSD(T)": 13.98}, {"member": "e⁻ + SiF2(NH2) → SiF(NH2)⁺ + F + 2 e⁻", "ωB97M-V": 13.72, "PBE0-D3(BJ)": 13.72, "r²SCAN-D4": 13.84, "B2GP-PLYP-D3(BJ)": 13.76, "CCSD(T)": 13.87}, {"member": "e⁻ + SiF2(NH2)2 → SiF(NH2)2⁺ + F + 2 e⁻", "ωB97M-V": 13.32, "PBE0-D3(BJ)": 13.21, "r²SCAN-D4": 13.34, "B2GP-PLYP-D3(BJ)": 13.31, "CCSD(T)": 13.45}], "agreement": {"margin": 0.05, "all methods": {"on_each_member's_sign": {"agree": 3, "disagree": 0}, "on_each_pair's_order": {"agree": 3, "disagree": 0}}, "PBE0-D3(BJ) against ωB97M-V": {"on_each_member's_sign": {"agree": 3, "disagree": 0}, "on_each_pair's_order": {"agree": 3, "disagree": 0}, "mean_difference": -0.00667, "mean_absolute_difference_as_percent_of_the_mean_size": 0.5, "mean_absolute_difference_in_changes_between_members_as_percent_of_their_mean_size": 39.2}, "r²SCAN-D4 against ωB97M-V": {"on_each_member's_sign": {"agree": 3, "disagree": 0}, "on_each_pair's_order": {"agree": 3, "disagree": 0}, "mean_difference": 0.13, "mean_absolute_difference_as_percent_of_the_mean_size": 1.0, "mean_absolute_difference_in_changes_between_members_as_percent_of_their_mean_size": 45.1}, "B2GP-PLYP-D3(BJ) against ωB97M-V": {"on_each_member's_sign": {"agree": 3, "disagree": 0}, "on_each_pair's_order": {"agree": 3, "disagree": 0}, "mean_difference": 0.0267, "mean_absolute_difference_as_percent_of_the_mean_size": 0.2, "mean_absolute_difference_in_changes_between_members_as_percent_of_their_mean_size": 11.8}, "CCSD(T) against ωB97M-V": {"on_each_member's_sign": {"agree": 3, "disagree": 0}, "on_each_pair's_order": {"agree": 3, "disagree": 0}, "mean_difference": 0.143, "mean_absolute_difference_as_percent_of_the_mean_size": 1.1, "mean_absolute_difference_in_changes_between_members_as_percent_of_their_mean_size": 3.9}}}, {"quantity": "the threshold at 0 K of dissociative attachment, with the electron on what remains, in eV", "methods_and_checks": ["A threshold is the least energy that an electron has to bring for the parts at rest, with no barrier or resonance calculated, and a negative one means that the step gives out energy. Single points in PySCF, in a triple-zeta basis with diffuse functions (quadruple zeta for CCSD(T)), on ωB97X-D3(BJ) structures, with a shared spin–orbit shift and, unless the value is vertical, zero-point energy. A member may never have been made. Each ion has the lowest form that any start reached. Other isomers weren't searched for, and may lie lower. Thresholds of attachment aren't checked against measurements."], "members": [{"member": "e⁻ + SiF2 → SiF⁻ + F", "ωB97M-V": 5.92, "PBE0-D3(BJ)": 5.44, "r²SCAN-D4": 5.49, "B2GP-PLYP-D3(BJ)": 5.78, "CCSD(T)": 5.79}, {"member": "e⁻ + SiF2(NH2) → SiF(NH2)⁻ + F", "ωB97M-V": 4.75, "PBE0-D3(BJ)": 4.72, "r²SCAN-D4": 4.93, "B2GP-PLYP-D3(BJ)": 4.88, "CCSD(T)": 4.85}, {"member": "e⁻ + SiF2(NH2)2 → SiF(NH2)2⁻ + F", "ωB97M-V": 5.87, "PBE0-D3(BJ)": 5.81, "r²SCAN-D4": 5.99, "B2GP-PLYP-D3(BJ)": 5.98, "CCSD(T)": 5.97}], "agreement": {"margin": 0.05, "all methods": {"on_each_member's_sign": {"agree": 3, "disagree": 0}, "on_each_pair's_order": {"agree": 2, "disagree": 0, "too_close_to_tell": 1}}, "PBE0-D3(BJ) against ωB97M-V": {"on_each_member's_sign": {"agree": 3, "disagree": 0}, "on_each_pair's_order": {"agree": 2, "disagree": 0, "too_close_to_tell": 1}, "mean_difference": -0.19, "mean_absolute_difference_as_percent_of_the_mean_size": 3.4, "mean_absolute_difference_in_changes_between_members_as_percent_of_their_mean_size": 38.5}, "r²SCAN-D4 against ωB97M-V": {"on_each_member's_sign": {"agree": 3, "disagree": 0}, "on_each_pair's_order": {"agree": 2, "disagree": 0, "too_close_to_tell": 1}, "mean_difference": -0.0433, "mean_absolute_difference_as_percent_of_the_mean_size": 4.4, "mean_absolute_difference_in_changes_between_members_as_percent_of_their_mean_size": 52.1}, "B2GP-PLYP-D3(BJ) against ωB97M-V": {"on_each_member's_sign": {"agree": 3, "disagree": 0}, "on_each_pair's_order": {"agree": 2, "disagree": 0, "too_close_to_tell": 1}, "mean_difference": 0.0333, "mean_absolute_difference_as_percent_of_the_mean_size": 2.3, "mean_absolute_difference_in_changes_between_members_as_percent_of_their_mean_size": 23.1}, "CCSD(T) against ωB97M-V": {"on_each_member's_sign": {"agree": 3, "disagree": 0}, "on_each_pair's_order": {"agree": 2, "disagree": 0, "too_close_to_tell": 1}, "mean_difference": 0.0233, "mean_absolute_difference_as_percent_of_the_mean_size": 2.0, "mean_absolute_difference_in_changes_between_members_as_percent_of_their_mean_size": 19.7}}}]}